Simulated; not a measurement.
{"material": "amorphous Ta₀.₉Al₀.₁O₂.₄ on 4H-SiC", "family": "amorphous insulators on GaN and silicon carbide", "design": {"channel": "4H-SiC", "host": "Ta", "guest": "Al", "share": 0.1, "nitrogen": 0}, "what": "one periodic stack of amorphous Ta₀.₉Al₀.₁O₂.₄ and 4H-SiC(0001), with two interfaces", "formula": "Al3Ta25C120H24O79Si120", "method": "Quenched from the melt with the learned potential PET-MAD, and partly relaxed in r²SCAN with the channel's inner planes held. The barriers use this stack's line-up, HSE06 edges for the channel, and dielectric-dependent PBE0 edges for the vibrating glass. The channel is two mirrored halves, whose backs are capped with hydrogen and face each other across a gap.", "check_against_measurements": {"summary": "Barriers for holes were compared with 18 photoemission values from three groups, mostly of simple oxides on GaN. A change of insulator within one group's values was 0.63 eV off, against 1.03 eV for predicting no change, but among the metal oxides alone it was hardly better than predicting no change. Barriers for electrons failed the same check (1.6 eV off, no better than no change), and oxynitrides, the interface's own dipole and the other properties are unchecked.", "properties": {"barrier for holes": {"bar": "missed, with an error in a change of 0.63 eV, where 0.5 was allowed and predicting no change gives 1.03", "least_change_taken_as_resolved": "0.65 eV"}}, "failed": {"barrier for electrons": "an error in a change of 1.63 eV, against a bar of 0.50 and 1.60 for predicting no change"}}, "caveats": ["The hybrid's gaps of these glasses can miss those of real films by about 2 eV either way. Silica's is 9.9 eV against a measured 8.9 (Afanas'ev and Stesmans, 2000), and MgO's barriers on GaN are 2.3 eV for holes and 0.1 for electrons, against a measured 1.2 and 2.8 (Supardan and colleagues, 2019)."], "caution": "Some of these results are doubtful; see the notes after them.", "quench_ps": 13.8, "barriers_ev": {"electrons": -0.051, "holes": 2.661}, "r2scan_gap_at_one_k_point_ev": 2.021, "largest_force_left_ev_angstrom": 0.08, "structure_from_learned_potential": {"lattice_angstrom": [[9.228, 5.328, 0.0], [-9.228, 5.328, 0.0], [0.0, 0.0, 45.788]], "sites_fractional": [["Si", 0.9961, 0.4946, 0.5991], ["Si", 0.1604, 0.8322, 0.5974], ["Si", 0.9974, 0.9975, 0.596], ["Si", 0.1609, 0.3244, 0.5977], ["Si", 0.3286, 0.6674, 0.6], ["Si", 0.329, 0.1662, 0.5958], ["Si", 0.4928, 0.4973, 0.6], ["Si", 0.6601, 0.8397, 0.6008], ["Si", 0.492, 0.9989, 0.5973], ["Si", 0.6574, 0.3342, 0.6011], ["Si", 0.8352, 0.6692, 0.6004], ["Si", 0.8266, 0.1658, 0.599], ["C", 0.1614, 0.6639, 0.5854], ["C", 0.3274, 0.998, 0.5839], ["C", 0.1632, 0.1642, 0.5825], ["C", 0.3268, 0.4986, 0.586], ["C", 0.4938, 0.8321, 0.5848], ["C", 0.4966, 0.3341, 0.584], ["C", 0.664, 0.6694, 0.588], ["C", 0.8288, 0.0004, 0.5853], ["C", 0.6617, 0.168, 0.5856], ["C", 0.8292, 0.4981, 0.5867], ["C", 0.9954, 0.8307, 0.5833], ["C", 0.9955, 0.3292, 0.5849], ["Si", 0.1658, 0.6658, 0.5439], ["Si", 0.3323, 0.9995, 0.543], ["Si", 0.1663, 0.1667, 0.5424], ["Si", 0.3323, 0.5, 0.5442], ["Si", 0.4989, 0.8326, 0.5438], ["Si", 0.5002, 0.3339, 0.5435], ["Si", 0.6664, 0.6675, 0.545], ["Si", 0.832, 0.9999, 0.5438], ["Si", 0.6661, 0.1675, 0.544], ["Si", 0.8323, 0.4995, 0.5445], ["Si", 0.9989, 0.8323, 0.543], ["Si", 0.999, 0.3324, 0.5436], ["C", 0.1667, 0.5, 0.5299], ["C", 0.3333, 0.8333, 0.5299], ["C", 0.1667, 1.0, 0.5299], ["C", 0.3333, 0.3333, 0.5299], ["C", 0.5, 0.6667, 0.5299], ["C", 0.5, 0.1667, 0.5299], ["C", 0.6667, 0.5, 0.5299], ["C", 0.8333, 0.8333, 0.5299], ["C", 0.6667, 1.0, 0.5299], ["C", 0.8333, 0.3333, 0.5299], ["C", 0.0, 0.6667, 0.5299], ["C", 0.0, 0.1667, 0.5299], ["Si", 0.1667, 0.5, 0.4885], ["Si", 0.3333, 0.8333, 0.4885], ["Si", 0.1667, 1.0, 0.4885], ["Si", 0.3333, 0.3333, 0.4885], ["Si", 0.5, 0.6667, 0.4885], ["Si", 0.5, 0.1667, 0.4885], ["Si", 0.6667, 0.5, 0.4885], ["Si", 0.8333, 0.8333, 0.4885], ["Si", 0.6667, 1.0, 0.4885], ["Si", 0.8333, 0.3333, 0.4885], ["Si", 0.0, 0.6667, 0.4885], ["Si", 0.0, 0.1667, 0.4885], ["C", 0.1667, 0.6667, 0.4747], ["C", 0.3333, 0.0, 0.4747], ["C", 0.1667, 0.1667, 0.4747], ["C", 0.3333, 0.5, 0.4747], ["C", 0.5, 0.8333, 0.4747], ["C", 0.5, 0.3333, 0.4747], ["C", 0.6667, 0.6667, 0.4747], ["C", 0.8333, 0.0, 0.4747], ["C", 0.6667, 0.1667, 0.4747], ["C", 0.8333, 0.5, 0.4747], ["C", 0.0, 0.8333, 0.4747], ["C", 0.0, 0.3333, 0.4747], ["Si", 0.1667, 0.6667, 0.4335], ["Si", 0.3333, 0.0, 0.4335], ["Si", 0.1667, 0.1667, 0.4335], ["Si", 0.3333, 0.5, 0.4335], ["Si", 0.5, 0.8333, 0.4335], ["Si", 0.5, 0.3333, 0.4335], ["Si", 0.6667, 0.6667, 0.4335], ["Si", 0.8333, 0.0, 0.4335], ["Si", 0.6667, 0.1667, 0.4335], ["Si", 0.8333, 0.5, 0.4335], ["Si", 0.0, 0.8333, 0.4335], ["Si", 0.0, 0.3333, 0.4335], ["C", 1.0, 0.5, 0.4199], ["C", 0.1667, 0.8333, 0.4199], ["C", 0.0, 0.0, 0.4199], ["C", 0.1667, 0.3333, 0.4199], ["C", 0.3333, 0.6667, 0.4199], ["C", 0.3333, 0.1667, 0.4199], ["C", 0.5, 0.5, 0.4199], ["C", 0.6667, 0.8333, 0.4199], ["C", 0.5, 1.0, 0.4199], ["C", 0.6667, 0.3333, 0.4199], ["C", 0.8333, 0.6667, 0.4199], ["C", 0.8333, 0.1667, 0.4199], ["Si", 1.0, 0.5, 0.3785], ["Si", 0.1667, 0.8333, 0.3785], ["Si", 0.0, 0.0, 0.3785], ["Si", 0.1667, 0.3333, 0.3785], ["Si", 0.3333, 0.6667, 0.3785], ["Si", 0.3333, 0.1667, 0.3785], ["Si", 0.5, 0.5, 0.3785], ["Si", 0.6667, 0.8333, 0.3785], ["Si", 0.5, 1.0, 0.3785], ["Si", 0.6667, 0.3333, 0.3785], ["Si", 0.8333, 0.6667, 0.3785], ["Si", 0.8333, 0.1667, 0.3785], ["C", 0.1667, 0.6667, 0.3648], ["C", 0.3333, 0.0, 0.3648], ["C", 0.1667, 0.1667, 0.3648], ["C", 0.3333, 0.5, 0.3648], ["C", 0.5, 0.8333, 0.3648], ["C", 0.5, 0.3333, 0.3648], ["C", 0.6667, 0.6667, 0.3648], ["C", 0.8333, 0.0, 0.3648], ["C", 0.6667, 0.1667, 0.3648], ["C", 0.8333, 0.5, 0.3648], ["C", 0.0, 0.8333, 0.3648], ["C", 0.0, 0.3333, 0.3648], ["H", 0.1667, 0.6667, 0.3414], ["H", 0.3333, 0.0, 0.3414], ["H", 0.1667, 0.1667, 0.3414], ["H", 0.3333, 0.5, 0.3414], ["H", 0.5, 0.8333, 0.3414], ["H", 0.5, 0.3333, 0.3414], ["H", 0.6667, 0.6667, 0.3414], ["H", 0.8333, 0.0, 0.3414], ["H", 0.6667, 0.1667, 0.3414], ["H", 0.8333, 0.5, 0.3414], ["H", 0.0, 0.8333, 0.3414], ["H", 0.0, 0.3333, 0.3414], ["Si", 0.0053, 0.5076, 0.9996], ["Si", 0.1739, 0.8402, 0.0011], ["Si", 0.0033, 0.0058, 0.9984], ["Si", 0.1666, 0.3325, 0.9981], ["Si", 0.3307, 0.665, 0.0019], ["Si", 0.3427, 0.1816, 0.9974], ["Si", 0.503, 0.5057, 0.0021], ["Si", 0.6658, 0.8378, 0.9996], ["Si", 0.5029, 0.0024, 0.001], ["Si", 0.6738, 0.3368, 0.0003], ["Si", 0.8363, 0.6714, 0.9999], ["Si", 0.8357, 0.1694, 0.0003], ["C", 0.1674, 0.6706, 0.0152], ["C", 0.3389, 0.0104, 0.0128], ["C", 0.1705, 0.1699, 0.0126], ["C", 0.3314, 0.4981, 0.0141], ["C", 0.4994, 0.8337, 0.0144], ["C", 0.5077, 0.3395, 0.0139], ["C", 0.6709, 0.6737, 0.0136], ["C", 0.8354, 0.0026, 0.0132], ["C", 0.6701, 0.1691, 0.0143], ["C", 0.8378, 0.5052, 0.0135], ["C", 0.0033, 0.8388, 0.0127], ["C", 0.0028, 0.3378, 0.0128], ["Si", 0.1663, 0.667, 0.0555], ["Si", 0.3343, 0.0025, 0.0545], ["Si", 0.1676, 0.1672, 0.0542], ["Si", 0.332, 0.4987, 0.0551], ["Si", 0.4999, 0.8333, 0.0552], ["Si", 0.501, 0.3336, 0.0549], ["Si", 0.6677, 0.6682, 0.055], ["Si", 0.8337, 0.0004, 0.0547], ["Si", 0.6673, 0.1671, 0.0552], ["Si", 0.8342, 0.501, 0.0549], ["Si", 0.0004, 0.8345, 0.0545], ["Si", 0.0009, 0.3343, 0.0545], ["C", 0.1667, 0.5, 0.0686], ["C", 0.3333, 0.8333, 0.0686], ["C", 0.1667, 1.0, 0.0686], ["C", 0.3333, 0.3333, 0.0686], ["C", 0.5, 0.6667, 0.0686], ["C", 0.5, 0.1667, 0.0686], ["C", 0.6667, 0.5, 0.0686], ["C", 0.8333, 0.8333, 0.0686], ["C", 0.6667, 1.0, 0.0686], ["C", 0.8333, 0.3333, 0.0686], ["C", 0.0, 0.6667, 0.0686], ["C", 0.0, 0.1667, 0.0686], ["Si", 0.1667, 0.5, 0.11], ["Si", 0.3333, 0.8333, 0.11], ["Si", 0.1667, 1.0, 0.11], ["Si", 0.3333, 0.3333, 0.11], ["Si", 0.5, 0.6667, 0.11], ["Si", 0.5, 0.1667, 0.11], ["Si", 0.6667, 0.5, 0.11], ["Si", 0.8333, 0.8333, 0.11], ["Si", 0.6667, 1.0, 0.11], ["Si", 0.8333, 0.3333, 0.11], ["Si", 0.0, 0.6667, 0.11], ["Si", 0.0, 0.1667, 0.11], ["C", 0.1667, 0.6667, 0.1238], ["C", 0.3333, 0.0, 0.1238], ["C", 0.1667, 0.1667, 0.1238], ["C", 0.3333, 0.5, 0.1238], ["C", 0.5, 0.8333, 0.1238], ["C", 0.5, 0.3333, 0.1238], ["C", 0.6667, 0.6667, 0.1238], ["C", 0.8333, 0.0, 0.1238], ["C", 0.6667, 0.1667, 0.1238], ["C", 0.8333, 0.5, 0.1238], ["C", 0.0, 0.8333, 0.1238], ["C", 0.0, 0.3333, 0.1238], ["Si", 0.1667, 0.6667, 0.165], ["Si", 0.3333, 0.0, 0.165], ["Si", 0.1667, 0.1667, 0.165], ["Si", 0.3333, 0.5, 0.165], ["Si", 0.5, 0.8333, 0.165], ["Si", 0.5, 0.3333, 0.165], ["Si", 0.6667, 0.6667, 0.165], ["Si", 0.8333, 0.0, 0.165], ["Si", 0.6667, 0.1667, 0.165], ["Si", 0.8333, 0.5, 0.165], ["Si", 0.0, 0.8333, 0.165], ["Si", 0.0, 0.3333, 0.165], ["C", 1.0, 0.5, 0.1786], ["C", 0.1667, 0.8333, 0.1786], ["C", 0.0, 0.0, 0.1786], ["C", 0.1667, 0.3333, 0.1786], ["C", 0.3333, 0.6667, 0.1786], ["C", 0.3333, 0.1667, 0.1786], ["C", 0.5, 0.5, 0.1786], ["C", 0.6667, 0.8333, 0.1786], ["C", 0.5, 1.0, 0.1786], ["C", 0.6667, 0.3333, 0.1786], ["C", 0.8333, 0.6667, 0.1786], ["C", 0.8333, 0.1667, 0.1786], ["Si", 1.0, 0.5, 0.22], ["Si", 0.1667, 0.8333, 0.22], ["Si", 0.0, 0.0, 0.22], ["Si", 0.1667, 0.3333, 0.22], ["Si", 0.3333, 0.6667, 0.22], ["Si", 0.3333, 0.1667, 0.22], ["Si", 0.5, 0.5, 0.22], ["Si", 0.6667, 0.8333, 0.22], ["Si", 0.5, 1.0, 0.22], ["Si", 0.6667, 0.3333, 0.22], ["Si", 0.8333, 0.6667, 0.22], ["Si", 0.8333, 0.1667, 0.22], ["C", 0.1667, 0.6667, 0.2337], ["C", 0.3333, 0.0, 0.2337], ["C", 0.1667, 0.1667, 0.2337], ["C", 0.3333, 0.5, 0.2337], ["C", 0.5, 0.8333, 0.2337], ["C", 0.5, 0.3333, 0.2337], ["C", 0.6667, 0.6667, 0.2337], ["C", 0.8333, 0.0, 0.2337], ["C", 0.6667, 0.1667, 0.2337], ["C", 0.8333, 0.5, 0.2337], ["C", 0.0, 0.8333, 0.2337], ["C", 0.0, 0.3333, 0.2337], ["H", 0.1667, 0.6667, 0.2571], ["H", 0.3333, 0.0, 0.2571], ["H", 0.1667, 0.1667, 0.2571], ["H", 0.3333, 0.5, 0.2571], ["H", 0.5, 0.8333, 0.2571], ["H", 0.5, 0.3333, 0.2571], ["H", 0.6667, 0.6667, 0.2571], ["H", 0.8333, 0.0, 0.2571], ["H", 0.6667, 0.1667, 0.2571], ["H", 0.8333, 0.5, 0.2571], ["H", 0.0, 0.8333, 0.2571], ["H", 0.0, 0.3333, 0.2571], ["O", 0.0008, 0.0207, 0.9627], ["O", 0.967, 0.3419, 0.8253], ["Ta", 0.8172, 0.8028, 0.8174], ["O", 0.0434, 0.9269, 0.6823], ["O", 0.7361, 0.9166, 0.8059], ["O", 0.3763, 0.4969, 0.913], ["O", 0.5183, 0.0001, 0.9658], ["O", 0.389, 0.8197, 0.9236], ["Ta", 0.4479, 0.3927, 0.9332], ["O", 0.0296, 0.1688, 0.6824], ["O", 0.1386, 0.285, 0.6333], ["O", 0.8094, 0.0657, 0.8569], ["O", 0.1773, 0.7307, 0.682], ["O", 0.2769, 0.6019, 0.7221], ["O", 0.4294, 0.5083, 0.8015], ["O", 0.8982, 0.3398, 0.6915], ["O", 0.4907, 0.0049, 0.6329], ["O", 0.969, 0.3004, 0.9186], ["O", 0.1228, 0.1688, 0.8989], ["O", 0.6344, 0.5006, 0.9205], ["O", 0.3049, 0.65, 0.9671], ["O", 0.1816, 0.577, 0.9068], ["O", 0.697, 0.3348, 0.9648], ["Ta", 0.0186, 0.5097, 0.8046], ["Ta", 0.8413, 0.1245, 0.8168], ["O", 0.0734, 0.6755, 0.8285], ["O", 0.245, 0.0184, 0.8617], ["O", 0.9902, 0.1327, 0.7945], ["O", 0.1493, 0.3093, 0.962], ["O", 0.8866, 0.5749, 0.6856], ["Ta", 0.7361, 0.3801, 0.6932], ["O", 0.7111, 0.3678, 0.7335], ["O", 0.184, 0.4627, 0.6753], ["Ta", 0.7787, 0.8963, 0.8799], ["O", 0.3653, 0.5639, 0.8572], ["O", 0.3249, 0.1731, 0.6315], ["O", 0.6584, 0.1315, 0.9174], ["O", 0.0151, 0.9999, 0.6309], ["O", 0.154, 0.8309, 0.6328], ["Al", 0.0371, 0.0219, 0.773], ["O", 0.0003, 0.4714, 0.6349], ["O", 0.2483, 0.3543, 0.7636], ["O", 0.0019, 0.0242, 0.7368], ["O", 0.5833, 0.8098, 0.9007], ["O", 0.5944, 0.4441, 0.6868], ["O", 0.9239, 0.898, 0.8507], ["Ta", 0.5166, 0.5461, 0.8379], ["O", 0.3644, 0.2234, 0.9626], ["Ta", 0.0157, 0.1637, 0.9335], ["O", 0.5643, 0.0944, 0.7494], ["O", 0.3553, 0.9321, 0.8124], ["O", 0.4523, 0.7801, 0.7627], ["O", 0.2359, 0.2416, 0.8308], ["O", 0.8316, 0.7721, 0.9007], ["Al", 0.4768, 0.3377, 0.6545], ["O", 0.8366, 0.6731, 0.9639], ["O", 0.8206, 0.173, 0.636], ["O", 0.6456, 0.7474, 0.8527], ["O", 0.6342, 0.3386, 0.6365], ["Ta", 0.1845, 0.6888, 0.9406], ["O", 0.4743, 0.4767, 0.6347], ["O", 0.3938, 0.2372, 0.9043], ["O", 0.4982, 0.5122, 0.9672], ["O", 0.1874, 0.8348, 0.966], ["O", 0.5057, 0.5657, 0.7379], ["Ta", 0.3186, 0.6596, 0.6778], ["O", 0.0131, 0.5209, 0.9631], ["Ta", 0.8049, 0.3036, 0.9338], ["O", 0.8375, 0.4593, 0.9107], ["O", 0.8217, 0.0087, 0.917], ["Ta", 0.3466, 0.5654, 0.755], ["Ta", 0.0233, 0.7461, 0.6654], ["O", 0.0478, 0.7241, 0.9189], ["Ta", 0.5497, 0.9226, 0.7352], ["O", 0.7092, 0.1698, 0.7985], ["Al", 0.5899, 0.5969, 0.703], ["Ta", 0.5981, 0.9423, 0.9347], ["Ta", 0.6595, 0.2761, 0.7714], ["Ta", 0.3693, 0.6579, 0.8923], ["O", 0.8439, 0.4458, 0.7841], ["O", 0.2219, 0.0938, 0.7789], ["O", 0.6524, 0.8784, 0.6353], ["Ta", 0.8795, 0.9485, 0.7056], ["O", 0.3312, 0.6792, 0.6359], ["O", 0.7064, 0.599, 0.8195], ["O", 0.5115, 0.3, 0.7862], ["O", 0.1727, 0.5502, 0.7818], ["O", 0.4857, 0.6488, 0.6829], ["Ta", 0.8451, 0.6375, 0.9239], ["Ta", 0.3175, 0.2802, 0.7924], ["O", 0.8684, 0.6839, 0.6356], ["O", 0.6289, 0.1795, 0.6809], ["Ta", 0.6268, 0.0154, 0.6614], ["O", 0.7686, 0.7494, 0.7054], ["O", 0.8388, 0.1707, 0.9641], ["Ta", 0.2442, 0.8542, 0.8421], ["O", 0.4825, 0.8887, 0.6943], ["O", 0.7274, 0.9428, 0.7367], ["O", 0.3253, 0.2416, 0.6801], ["O", 0.7703, 0.0145, 0.685], ["Ta", 0.1543, 0.1276, 0.6601], ["O", 0.3417, 0.7928, 0.8659], ["Ta", 0.0035, 0.3269, 0.6614], ["O", 0.9518, 0.8472, 0.7883], ["O", 0.6533, 0.8479, 0.9638], ["O", 0.4715, 0.3748, 0.8565], ["Ta", 0.2785, 0.2015, 0.8713]]}, "structure_after_r2scan": {"lattice_angstrom": [[9.228, 5.328, 0.0], [-9.228, 5.328, 0.0], [0.0, 0.0, 45.788]], "sites_fractional": [["Si", 0.9994, 0.4945, 0.5993], ["Si", 0.1628, 0.8315, 0.5975], ["Si", 0.0, 0.9979, 0.5961], ["Si", 0.1646, 0.3257, 0.5979], ["Si", 0.3317, 0.6668, 0.5994], ["Si", 0.3305, 0.1652, 0.5957], ["Si", 0.4955, 0.4955, 0.6], ["Si", 0.6632, 0.837, 0.5998], ["Si", 0.496, 0.9983, 0.5974], ["Si", 0.66, 0.3322, 0.6007], ["Si", 0.8373, 0.668, 0.6002], ["Si", 0.8305, 0.1656, 0.5993], ["C", 0.1641, 0.6638, 0.5855], ["C", 0.3303, 0.9974, 0.5842], ["C", 0.1652, 0.1646, 0.5827], ["C", 0.3301, 0.4986, 0.586], ["C", 0.4963, 0.8312, 0.5846], ["C", 0.4985, 0.3327, 0.584], ["C", 0.666, 0.6672, 0.5878], ["C", 0.8316, 0.9999, 0.5852], ["C", 0.665, 0.1672, 0.5857], ["C", 0.8318, 0.4972, 0.5868], ["C", 0.9978, 0.8309, 0.5835], ["C", 0.9984, 0.3294, 0.5851], ["Si", 0.1661, 0.6658, 0.5439], ["Si", 0.3327, 0.9993, 0.5432], ["Si", 0.1666, 0.1667, 0.5425], ["Si", 0.3327, 0.4998, 0.5441], ["Si", 0.4992, 0.8325, 0.5436], ["Si", 0.5003, 0.3335, 0.5434], ["Si", 0.6668, 0.6669, 0.5448], ["Si", 0.8326, 0.0, 0.5437], ["Si", 0.6667, 0.1673, 0.544], ["Si", 0.8328, 0.4993, 0.5445], ["Si", 0.9993, 0.8324, 0.5431], ["Si", 0.9994, 0.3323, 0.5437], ["C", 0.1667, 0.5, 0.5299], ["C", 0.3333, 0.8333, 0.5299], ["C", 0.1667, 1.0, 0.5299], ["C", 0.3333, 0.3333, 0.5299], ["C", 0.5, 0.6667, 0.5299], ["C", 0.5, 0.1667, 0.5299], ["C", 0.6667, 0.5, 0.5299], ["C", 0.8333, 0.8333, 0.5299], ["C", 0.6667, 1.0, 0.5299], ["C", 0.8333, 0.3333, 0.5299], ["C", 0.0, 0.6667, 0.5299], ["C", 0.0, 0.1667, 0.5299], ["Si", 0.1667, 0.5, 0.4885], ["Si", 0.3333, 0.8333, 0.4885], ["Si", 0.1667, 1.0, 0.4885], ["Si", 0.3333, 0.3333, 0.4885], ["Si", 0.5, 0.6667, 0.4885], ["Si", 0.5, 0.1667, 0.4885], ["Si", 0.6667, 0.5, 0.4885], ["Si", 0.8333, 0.8333, 0.4885], ["Si", 0.6667, 1.0, 0.4885], ["Si", 0.8333, 0.3333, 0.4885], ["Si", 0.0, 0.6667, 0.4885], ["Si", 0.0, 0.1667, 0.4885], ["C", 0.1667, 0.6667, 0.4747], ["C", 0.3333, 0.0, 0.4747], ["C", 0.1667, 0.1667, 0.4747], ["C", 0.3333, 0.5, 0.4747], ["C", 0.5, 0.8333, 0.4747], ["C", 0.5, 0.3333, 0.4747], ["C", 0.6667, 0.6667, 0.4747], ["C", 0.8333, 0.0, 0.4747], ["C", 0.6667, 0.1667, 0.4747], ["C", 0.8333, 0.5, 0.4747], ["C", 0.0, 0.8333, 0.4747], ["C", 0.0, 0.3333, 0.4747], ["Si", 0.1667, 0.6667, 0.4335], ["Si", 0.3333, 0.0, 0.4335], ["Si", 0.1667, 0.1667, 0.4335], ["Si", 0.3333, 0.5, 0.4335], ["Si", 0.5, 0.8333, 0.4335], ["Si", 0.5, 0.3333, 0.4335], ["Si", 0.6667, 0.6667, 0.4335], ["Si", 0.8333, 0.0, 0.4335], ["Si", 0.6667, 0.1667, 0.4335], ["Si", 0.8333, 0.5, 0.4335], ["Si", 0.0, 0.8333, 0.4335], ["Si", 0.0, 0.3333, 0.4335], ["C", 1.0, 0.5, 0.4199], ["C", 0.1667, 0.8333, 0.4199], ["C", 0.0, 0.0, 0.4199], ["C", 0.1667, 0.3333, 0.4199], ["C", 0.3333, 0.6667, 0.4199], ["C", 0.3333, 0.1667, 0.4199], ["C", 0.5, 0.5, 0.4199], ["C", 0.6667, 0.8333, 0.4199], ["C", 0.5, 1.0, 0.4199], ["C", 0.6667, 0.3333, 0.4199], ["C", 0.8333, 0.6667, 0.4199], ["C", 0.8333, 0.1667, 0.4199], ["Si", 1.0, 0.5, 0.3785], ["Si", 0.1667, 0.8333, 0.3785], ["Si", 0.0, 0.0, 0.3785], ["Si", 0.1667, 0.3333, 0.3785], ["Si", 0.3333, 0.6667, 0.3785], ["Si", 0.3333, 0.1667, 0.3785], ["Si", 0.5, 0.5, 0.3785], ["Si", 0.6667, 0.8333, 0.3785], ["Si", 0.5, 1.0, 0.3785], ["Si", 0.6667, 0.3333, 0.3785], ["Si", 0.8333, 0.6667, 0.3785], ["Si", 0.8333, 0.1667, 0.3785], ["C", 0.1667, 0.6667, 0.3648], ["C", 0.3333, 0.0, 0.3648], ["C", 0.1667, 0.1667, 0.3648], ["C", 0.3333, 0.5, 0.3648], ["C", 0.5, 0.8333, 0.3648], ["C", 0.5, 0.3333, 0.3648], ["C", 0.6667, 0.6667, 0.3648], ["C", 0.8333, 0.0, 0.3648], ["C", 0.6667, 0.1667, 0.3648], ["C", 0.8333, 0.5, 0.3648], ["C", 0.0, 0.8333, 0.3648], ["C", 0.0, 0.3333, 0.3648], ["H", 0.1667, 0.6667, 0.3414], ["H", 0.3333, 0.0, 0.3414], ["H", 0.1667, 0.1667, 0.3414], ["H", 0.3333, 0.5, 0.3414], ["H", 0.5, 0.8333, 0.3414], ["H", 0.5, 0.3333, 0.3414], ["H", 0.6667, 0.6667, 0.3414], ["H", 0.8333, 0.0, 0.3414], ["H", 0.6667, 0.1667, 0.3414], ["H", 0.8333, 0.5, 0.3414], ["H", 0.0, 0.8333, 0.3414], ["H", 0.0, 0.3333, 0.3414], ["Si", 0.0034, 0.5042, 0.9997], ["Si", 0.1723, 0.8368, 0.0008], ["Si", 0.0016, 0.0021, 0.9988], ["Si", 0.1657, 0.3297, 0.9983], ["Si", 0.3295, 0.6622, 0.0018], ["Si", 0.3406, 0.1773, 0.9976], ["Si", 0.5014, 0.5025, 0.0017], ["Si", 0.6643, 0.8346, 0.9997], ["Si", 0.5013, 0.9996, 0.0008], ["Si", 0.6727, 0.3337, 0.0003], ["Si", 0.8347, 0.668, 0.0001], ["Si", 0.8345, 0.1663, 0.0004], ["C", 0.1664, 0.668, 0.015], ["C", 0.3373, 0.0069, 0.0126], ["C", 0.169, 0.167, 0.0127], ["C", 0.331, 0.4961, 0.014], ["C", 0.498, 0.8313, 0.0141], ["C", 0.5065, 0.3368, 0.0136], ["C", 0.6691, 0.6706, 0.0134], ["C", 0.8339, 0.9997, 0.0132], ["C", 0.6686, 0.1661, 0.0141], ["C", 0.8363, 0.5023, 0.0135], ["C", 0.0022, 0.8357, 0.0125], ["C", 0.0017, 0.3351, 0.0126], ["Si", 0.166, 0.6665, 0.0555], ["Si", 0.3341, 0.0019, 0.0545], ["Si", 0.1673, 0.1667, 0.0543], ["Si", 0.3319, 0.4983, 0.0551], ["Si", 0.4996, 0.8329, 0.0551], ["Si", 0.501, 0.3333, 0.0548], ["Si", 0.6673, 0.6677, 0.0549], ["Si", 0.8333, 0.9997, 0.0547], ["Si", 0.6669, 0.1665, 0.0551], ["Si", 0.8339, 0.5005, 0.0549], ["Si", 0.0004, 0.834, 0.0545], ["Si", 0.0007, 0.3339, 0.0545], ["C", 0.1667, 0.5, 0.0686], ["C", 0.3333, 0.8333, 0.0686], ["C", 0.1667, 1.0, 0.0686], ["C", 0.3333, 0.3333, 0.0686], ["C", 0.5, 0.6667, 0.0686], ["C", 0.5, 0.1667, 0.0686], ["C", 0.6667, 0.5, 0.0686], ["C", 0.8333, 0.8333, 0.0686], ["C", 0.6667, 1.0, 0.0686], ["C", 0.8333, 0.3333, 0.0686], ["C", 0.0, 0.6667, 0.0686], ["C", 0.0, 0.1667, 0.0686], ["Si", 0.1667, 0.5, 0.11], ["Si", 0.3333, 0.8333, 0.11], ["Si", 0.1667, 1.0, 0.11], ["Si", 0.3333, 0.3333, 0.11], ["Si", 0.5, 0.6667, 0.11], ["Si", 0.5, 0.1667, 0.11], ["Si", 0.6667, 0.5, 0.11], ["Si", 0.8333, 0.8333, 0.11], ["Si", 0.6667, 1.0, 0.11], ["Si", 0.8333, 0.3333, 0.11], ["Si", 0.0, 0.6667, 0.11], ["Si", 0.0, 0.1667, 0.11], ["C", 0.1667, 0.6667, 0.1238], ["C", 0.3333, 0.0, 0.1238], ["C", 0.1667, 0.1667, 0.1238], ["C", 0.3333, 0.5, 0.1238], ["C", 0.5, 0.8333, 0.1238], ["C", 0.5, 0.3333, 0.1238], ["C", 0.6667, 0.6667, 0.1238], ["C", 0.8333, 0.0, 0.1238], ["C", 0.6667, 0.1667, 0.1238], ["C", 0.8333, 0.5, 0.1238], ["C", 0.0, 0.8333, 0.1238], ["C", 0.0, 0.3333, 0.1238], ["Si", 0.1667, 0.6667, 0.165], ["Si", 0.3333, 0.0, 0.165], ["Si", 0.1667, 0.1667, 0.165], ["Si", 0.3333, 0.5, 0.165], ["Si", 0.5, 0.8333, 0.165], ["Si", 0.5, 0.3333, 0.165], ["Si", 0.6667, 0.6667, 0.165], ["Si", 0.8333, 0.0, 0.165], ["Si", 0.6667, 0.1667, 0.165], ["Si", 0.8333, 0.5, 0.165], ["Si", 0.0, 0.8333, 0.165], ["Si", 0.0, 0.3333, 0.165], ["C", 1.0, 0.5, 0.1786], ["C", 0.1667, 0.8333, 0.1786], ["C", 0.0, 0.0, 0.1786], ["C", 0.1667, 0.3333, 0.1786], ["C", 0.3333, 0.6667, 0.1786], ["C", 0.3333, 0.1667, 0.1786], ["C", 0.5, 0.5, 0.1786], ["C", 0.6667, 0.8333, 0.1786], ["C", 0.5, 1.0, 0.1786], ["C", 0.6667, 0.3333, 0.1786], ["C", 0.8333, 0.6667, 0.1786], ["C", 0.8333, 0.1667, 0.1786], ["Si", 1.0, 0.5, 0.22], ["Si", 0.1667, 0.8333, 0.22], ["Si", 0.0, 0.0, 0.22], ["Si", 0.1667, 0.3333, 0.22], ["Si", 0.3333, 0.6667, 0.22], ["Si", 0.3333, 0.1667, 0.22], ["Si", 0.5, 0.5, 0.22], ["Si", 0.6667, 0.8333, 0.22], ["Si", 0.5, 1.0, 0.22], ["Si", 0.6667, 0.3333, 0.22], ["Si", 0.8333, 0.6667, 0.22], ["Si", 0.8333, 0.1667, 0.22], ["C", 0.1667, 0.6667, 0.2337], ["C", 0.3333, 0.0, 0.2337], ["C", 0.1667, 0.1667, 0.2337], ["C", 0.3333, 0.5, 0.2337], ["C", 0.5, 0.8333, 0.2337], ["C", 0.5, 0.3333, 0.2337], ["C", 0.6667, 0.6667, 0.2337], ["C", 0.8333, 0.0, 0.2337], ["C", 0.6667, 0.1667, 0.2337], ["C", 0.8333, 0.5, 0.2337], ["C", 0.0, 0.8333, 0.2337], ["C", 0.0, 0.3333, 0.2337], ["H", 0.1667, 0.6667, 0.2571], ["H", 0.3333, 0.0, 0.2571], ["H", 0.1667, 0.1667, 0.2571], ["H", 0.3333, 0.5, 0.2571], ["H", 0.5, 0.8333, 0.2571], ["H", 0.5, 0.3333, 0.2571], ["H", 0.6667, 0.6667, 0.2571], ["H", 0.8333, 0.0, 0.2571], ["H", 0.6667, 0.1667, 0.2571], ["H", 0.8333, 0.5, 0.2571], ["H", 0.0, 0.8333, 0.2571], ["H", 0.0, 0.3333, 0.2571], ["O", 0.999, 0.0146, 0.9628], ["O", 0.9673, 0.3242, 0.8237], ["Ta", 0.8164, 0.7836, 0.8187], ["O", 0.0335, 0.9146, 0.6826], ["O", 0.7405, 0.8983, 0.8058], ["O", 0.3789, 0.4925, 0.9119], ["O", 0.5154, 0.9962, 0.9652], ["O", 0.3871, 0.8117, 0.9235], ["Ta", 0.4436, 0.3831, 0.9334], ["O", 0.0431, 0.1816, 0.6824], ["O", 0.1489, 0.2946, 0.6341], ["O", 0.8085, 0.0509, 0.8564], ["O", 0.1828, 0.7328, 0.6824], ["O", 0.3369, 0.6713, 0.7265], ["O", 0.4225, 0.4963, 0.8005], ["O", 0.8977, 0.3278, 0.692], ["O", 0.4993, 0.0008, 0.6331], ["O", 0.9677, 0.2924, 0.9184], ["O", 0.119, 0.1584, 0.8989], ["O", 0.6304, 0.4837, 0.9211], ["O", 0.3018, 0.6433, 0.9669], ["O", 0.1801, 0.5717, 0.9065], ["O", 0.697, 0.3293, 0.9647], ["Ta", 0.0116, 0.4897, 0.8028], ["Ta", 0.8431, 0.1081, 0.8163], ["O", 0.0684, 0.6554, 0.8272], ["O", 0.241, 0.0037, 0.8622], ["O", 0.9923, 0.1149, 0.7944], ["O", 0.1488, 0.3051, 0.9618], ["O", 0.8878, 0.5613, 0.6843], ["Ta", 0.7351, 0.366, 0.6921], ["O", 0.701, 0.3386, 0.7327], ["O", 0.1851, 0.4756, 0.6809], ["Ta", 0.7764, 0.885, 0.8806], ["O", 0.3608, 0.5567, 0.8563], ["O", 0.3253, 0.1703, 0.6315], ["O", 0.6581, 0.1247, 0.9168], ["O", 0.0181, 0.0041, 0.6312], ["O", 0.1556, 0.8296, 0.6331], ["Al", 0.0327, 0.9993, 0.7734], ["O", 0.009, 0.475, 0.6353], ["O", 0.2475, 0.3405, 0.7635], ["O", 0.9811, 0.9974, 0.738], ["O", 0.5805, 0.8064, 0.8997], ["O", 0.5915, 0.4276, 0.6865], ["O", 0.9223, 0.8806, 0.8522], ["Ta", 0.5095, 0.5337, 0.8376], ["O", 0.3607, 0.2156, 0.9625], ["Ta", 0.0148, 0.1572, 0.934], ["O", 0.5432, 0.0549, 0.75], ["O", 0.3444, 0.9174, 0.8118], ["O", 0.4735, 0.7549, 0.7722], ["O", 0.2368, 0.2239, 0.8302], ["O", 0.8215, 0.756, 0.9015], ["Al", 0.4764, 0.3275, 0.6536], ["O", 0.8335, 0.6664, 0.9641], ["O", 0.8285, 0.1723, 0.6365], ["O", 0.6451, 0.7317, 0.8531], ["O", 0.636, 0.3319, 0.6364], ["Ta", 0.1816, 0.6825, 0.9408], ["O", 0.4788, 0.4716, 0.6347], ["O", 0.3911, 0.2256, 0.9042], ["O", 0.495, 0.5064, 0.9665], ["O", 0.1859, 0.8303, 0.9655], ["O", 0.4927, 0.539, 0.7376], ["Ta", 0.3315, 0.6698, 0.6772], ["O", 0.0103, 0.5153, 0.9629], ["Ta", 0.8035, 0.2963, 0.9337], ["O", 0.8362, 0.45, 0.91], ["O", 0.8206, 0.9999, 0.9169], ["Ta", 0.3553, 0.5581, 0.759], ["Ta", 0.0238, 0.7383, 0.6651], ["O", 0.044, 0.7167, 0.9187], ["Ta", 0.5146, 0.8712, 0.7371], ["O", 0.7099, 0.1446, 0.7966], ["Al", 0.5786, 0.5718, 0.703], ["Ta", 0.5952, 0.9361, 0.9349], ["Ta", 0.6477, 0.2434, 0.7695], ["Ta", 0.3669, 0.6514, 0.8918], ["O", 0.8353, 0.4166, 0.7831], ["O", 0.2191, 0.0766, 0.7768], ["O", 0.6562, 0.8703, 0.6347], ["Ta", 0.8618, 0.9117, 0.7067], ["O", 0.3353, 0.6775, 0.6358], ["O", 0.6965, 0.5802, 0.8189], ["O", 0.5063, 0.2778, 0.7852], ["O", 0.1623, 0.5296, 0.7783], ["O", 0.4818, 0.6311, 0.6828], ["Ta", 0.842, 0.6259, 0.9246], ["Ta", 0.3141, 0.2602, 0.7914], ["O", 0.8702, 0.682, 0.6355], ["O", 0.6345, 0.1701, 0.6801], ["Ta", 0.6362, 0.0071, 0.6607], ["O", 0.7605, 0.7139, 0.7068], ["O", 0.8384, 0.1653, 0.9639], ["Ta", 0.2343, 0.838, 0.8416], ["O", 0.4925, 0.8828, 0.6916], ["O", 0.6934, 0.8972, 0.7332], ["O", 0.3282, 0.2313, 0.6804], ["O", 0.7831, 0.9954, 0.6831], ["Ta", 0.1541, 0.1242, 0.6611], ["O", 0.3387, 0.7839, 0.8651], ["Ta", 0.0162, 0.3336, 0.6624], ["O", 0.9555, 0.8289, 0.7902], ["O", 0.6496, 0.8418, 0.9636], ["O", 0.467, 0.3657, 0.8569], ["Ta", 0.2744, 0.1868, 0.8717]]}, "definitions": "The barrier for holes is the channel's valence edge less the insulator's, and that for electrons is the insulator's conduction edge less the channel's. By our own rule, the glass's valence edge passes over one filled level for every 20 anions, which in oxides usually puts it 0.2 to 0.7 eV under the highest, and with nitrogen can put it further. Its conduction edge passes over up to as many empty levels that are spread over fewer than ten atoms.", "notes_on_the_results": {"known_limit": "Against 12 measured cases on GaN and SiC, ten of this method's conduction edges were within about 0.8 eV, as often high as low. MgO's was about 3 eV too low, and that of an oxide of Al and Ti 1.5 eV too high. So a change in the barrier for electrons between insulators was no better than predicting none. "}, "run_times": ["r²SCAN and HSE06 on the channel's crystal (8 atoms): 8 s on 16 vCPUs (Intel Xeon).", "melt, quench and vibrations of the glass with PET-MAD, 6 runs (102 atoms): 797 to 1,451 s each on 4 vCPUs (AMD EPYC, Intel Xeon).", "r²SCAN relaxation of the glass in the DFT code, 6 runs (102 atoms): 92 to 294 s each on 16 vCPUs (AMD EPYC).", "levels of the glass in the DFT code, once with HSE06 and twice with dielectric-dependent PBE0, 6 runs (102 atoms): 207 to 438 s each on 16 vCPUs (AMD EPYC, Intel Xeon).", "melt and quench of the insulator on the channel with PET-MAD, 10 runs (275 atoms): 552 to 1,570 s each on 16 vCPUs (AMD EPYC, Intel Xeon).", "r²SCAN relaxation of the stack in the DFT code, 10 runs (371 atoms): 209 to 370 s each on 16 vCPUs (AMD EPYC, Intel Xeon)."]}